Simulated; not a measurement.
{"formula": "K4Ce3PuS8", "space_group": "R-3m", "property": "effective masses", "method": {"name": "r²SCAN+rVV10 without spin–orbit coupling or phonons, as the bare bands' conductivity masses, averaged over each edge's carriers at 300 K", "program": "The DFT code and BoltzTraP2 26.3.1"}, "notes": ["A carrier's mass is the harmonic mean over directions.", "The distance to the next band is the least at one k-point, among the states within 0.1 eV of the edge.", "The masses are averaged over magnetic domains.", "A density-of-states mass is that of one band with both spins which would hold as many carriers.", "The moments are held in their order, which a real crystal may have lost at 300 K. Another order, even of nearly the same energy, can halve or double a heavy mass.", "Values are capped at 50 mₑ. A heavier mass is only rough, and the interpolation's noise can make it far too light.", "The calculated cell is nearly 4 copies of a smaller one. That folds the bands, so the next band can be the same one, brought from another wavevector.", "In reality an actinide's 5f bands are much changed by spin–orbit coupling and by correlation, which are left out, so the figures for any edge that is made of them are only a rough guide.", "The remaining notes are on the crystal's structure and ground state.", "r²SCAN leaves the 4f electron of trivalent Ce at the Fermi level, which can make an insulator a metal. A partly filled 4f shell has several states in r²SCAN, and a calculation can end in one that is up to 0.1 eV per atom above the lowest.", "A partly filled 5f shell has several states in r²SCAN, and a calculation can end in one that is up to 0.1 eV per atom above the lowest, with another gap and another ranking of the magnetic orders.", "r²SCAN puts the filled 5f levels of plutonium too high and the empty ones too low, so the real gap may be much wider than r²SCAN's.", "The ground state's two gaps alone don't show whether spin–orbit coupling has inverted the bands.", "r²SCAN+rVV10 can choose the wrong magnetic order, or give one to a crystal that really has none."], "caution": "Some of these results are doubtful; see the notes after them.", "structure": {"cell": {"a": 8.391, "c": 21.728}, "sites": [["K", "3a", 0, 0, 0], ["K", "9e", 0.5, 0, 0], ["Ce", "9d", 0.5, 0, 0.5], ["Pu", "3b", 0, 0, 0.5], ["S", "6c", 0, 0, 0.2371], ["S", "18h", 0.164, 0.836, 0.5694]], "relaxed_in": "r²SCAN+rVV10", "starting_structure": "a calculated one from the Alexandria database"}, "values": {"electron_mass_mₑ": 16, "electron_masses_by_direction_mₑ": {"in the ab plane": 11, "along c": "over 50"}, "electron_density_of_states_mass_mₑ": 8.0, "effective_density_of_conduction_states_at_300_K_per_cm3": 5.7e+20, "distance_to_the_next_conduction_band_of_its_spin_eV": 0.02, "distance_to_the_conduction_bottom_of_the_other_spin_eV": 0.57, "hole_mass_mₑ": "over 50", "hole_masses_by_direction_mₑ": {"in the ab plane": "over 50", "along c": "over 50"}, "hole_density_of_states_mass_mₑ": 17, "effective_density_of_valence_states_at_300_K_per_cm3": 1.7e+21, "distance_to_the_next_valence_band_of_its_spin_eV": 0.0, "distance_to_the_valence_top_of_the_other_spin_eV": 0.05}, "ground_state": {"method": "r²SCAN+rVV10", "program": "dft", "energy_above_hull_meV_per_atom": 0, "magnetic_order": "ferrimagnetic"}, "notes_on_the_results": {"notes": ["Electrons: 11.3 mₑ in the ab plane and 98 along c, with a harmonic mean of 16.0. Their density-of-states mass, that of one band with both spins which would hold as many carriers as all their valleys do, is 8.03 mₑ. At the edge's own wavevector, the next band of its spin lies 0.17 eV higher. Among the states within 0.1 eV of the edge, that vertical distance falls to about 0.02 eV. The other spin's edge lies about 0.57 eV higher.", "Holes: 50 mₑ in the ab plane and 1000 along c, with a harmonic mean of 73. Their density-of-states mass, that of one band with both spins which would hold as many carriers as all their valleys do, is 16.8 mₑ. At the edge's own wavevector, the next band of its spin lies 0.07 eV lower. Among the states within 0.1 eV of the edge, that vertical distance falls to zero. The other spin's edge lies about 0.05 eV lower.", "The gap of these bands, 0.37 eV, is well under HSE06's, 2.55, so their edges may be other states than the real ones, or have other shapes.", "The conduction band may be cerium's 4f, which r²SCAN misplaces.", "The remaining notes are on the crystal's structure and ground state.", "The ground state's moments on plutonium are the spins alone, without the orbital moments that spin–orbit coupling brings. The real moments on plutonium, and their order, may be quite different, or they may vanish.", "A distortion to a lower symmetry strains the crystal by up to 0.2%, which is averaged out in the structure that is given."], "on_the_method": {"known_error": "We have no test on magnets or on bands as narrow as its electrons' and holes', whose masses depend strongly on the functional, and whose real carriers often hop as small polarons."}}, "run_times": {"this_property": ["r²SCAN+rVV10 single point with band energies, 4 runs (16 atoms, 108 k-points, spin-polarised): from 2.7 min (bands at 39 k-points) to 3.8 min (bands at 320 k-points) on 16 vCPUs, summing to 14 min.", "BoltzTraP2, band interpolation and Boltzmann transport (16 atoms, 8 bands, 230 irreducible k-points): 3 s on 4 vCPUs (Intel Xeon).", "Together these used 3.6 vCPU-hours."]}}